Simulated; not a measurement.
{"formula": "ZnGa2S4", "space_group": "P-42m", "property": "point defect", "of": {"defect": "Al on Zn's site"}, "method": {"name": "r²SCAN supercell at one k-point, searched from several starting structures in PBEsol, corrected for its size, and set against HSE06's band edges", "program": "VASP 6.6.1, with our DFT code for the band edges and the permittivity, and pydefect 0.10.1 for the correction"}, "notes": ["Charges from +1 to −1 were calculated, in a supercell of 56 atoms whose images lie 10.8 Å apart. There, at one mean-value k-point, away from Γ, VASP relaxed ten defect structures with PBEsol, and then, with r²SCAN, the best at each charge that the defect held. A relaxation stops, often at its first step in the second functional, once it is predicted to gain under 4 meV more in the first or 8 meV in the second, and that gain is counted. One that runs out of steps may have up to 50 meV left. The size correction (after Kumagai and Oba) uses a static permittivity of 8.5 to 9.1 by axis.", "The remaining notes are on the crystal's structure and ground state.", "A real form can lie above another if it is made at high pressure or temperature. DFT can also misrank two forms, as r²SCAN puts rutile above anatase, and hcp Co above bcc.", "The gap in r²SCAN is typically 20 to 30% too narrow, by our tests."], "caution": "Some of these results are doubtful; see the notes after them.", "structure": {"cell": {"a": 5.191, "c": 5.387}, "sites": [["Zn", "1a", 0, 0, 0], ["Ga", "2f", 0.5, 0, 0.5], ["S", "4n", 0.2621, 0.2621, 0.2453]], "relaxed_in": "r²SCAN", "starting_structure": "a calculated one from the Materials Project"}, "values": {"host_band_gap_eV": 3.17, "stable_charges": [1, 0], "transition_levels": [{"charges": "+1/0", "above_valence_band_eV": 3.13, "below_conduction_band_eV": 0.04, "kind": "shallow donor"}], "formation_energy_with_fermi_level_at_valence_band_top_eV": {"+1": -1.75, "0": 1.38, "-1": 4.67}, "formation_energy_with_fermi_level_in_mid_gap_eV": -0.17, "growth_for_these_energies": {"favours_the_defect": "most", "chemical_potentials_from_elements_at_0_K_eV": {"Al": -1.73, "Zn": -1.16}, "in_equilibrium_with": ["solid Ga₂S₃ from the Materials Project", "solid GaS from the Materials Project", "solid ZnGaAlS₄ from the Materials Project"]}}, "ground_state": {"method": "r²SCAN", "program": "our DFT code", "energy_above_hull_meV_per_atom": 9, "magnetic_order": "none"}, "notes_on_the_results": {"notes": ["Aligned by the mean electrostatic potential, HSE06's valence-band top lies 0.42 eV below r²SCAN's, and its conduction-band bottom 0.21 eV above r²SCAN's, whose gap is 2.55 eV with the supercell's settings. Unless it is said below, a deep level stays put while those edges move, so its depth changes by that edge's shift.", "The level (+1/0) is shallow: no deeper state of its electron was found by a search that began in PBEsol, and a hydrogen-like model with a calculated band mass of 0.24 free-electron masses binds it by roughly 0.042 eV. No negative state was found to be stable in the gap (though the crossing (+1/−1) lies only 0.03 eV inside the conduction band).", "At a charge of +1, it has 4 S at 2.29 Å, where Zn had 4 S at 2.33 Å.", "At a charge of −1 it or the atoms near it can rearrange, but the best such structure that was found misses being stable by 0.11 eV where it comes nearest: it has 4 S at 2.24 to 2.50 Å and 1 Ga at 2.64 Å, where Zn had 4 S at 2.33 Å, and lies 0.5 Å off the site, and one Ga atom has moved 0.8 Å towards the defect's site.", "With the Fermi level less than 1.75 eV above the valence-band top its energy is below zero, so it would form until it had pushed the Fermi level back.", "Only the nearest neighbours are listed, so longer bonds may be left out. HSE06 often makes so wide a gap too narrow, by a few tenths of an eV or, in the widest, by over 2 eV, so levels may lie further from one edge or both than is given, and one just inside the true gap may be missed. The edges' error also passes into the formation energies of charged states, and of those with a shallow or localised carrier.", "The remaining notes are on the crystal's structure and ground state.", "The crystal lies 9 meV per atom above another structure of this formula, one from the Materials Project in space group I-4."], "on_the_method": {"known_error": "Twenty donors' levels were 0.15 eV from measured ones on average, but the seven deeper than 0.1 eV were 0.4 off and the worst 1.4; formation energies were 0.5 eV off for Schottky and Frenkel pairs, nearly all in halides, and a like calculation of neutral oxygen vacancies was 0.8 eV off."}}, "run_times": {"this_property": ["Our DFT code, r²SCAN single point (7 atoms, 54 k-points): 8 s on 4 vCPUs (Intel Xeon).", "Our DFT code, HSE06 single point with band energies, 2 runs (7 atoms, 54 k-points): 19 s (bands at 1 k-point) and 43 s (bands at 4 k-points) on 16 vCPUs (Intel Xeon).", "Our DFT code, r²SCAN single point with band energies (7 atoms, 128 k-points, bands at 4 k-points): 9 s on 4 vCPUs (Intel Xeon).", "Our DFT code, r²SCAN DFPT Γ-point phonons, permittivity and Born charges with their ground state (7 atoms, 96 k-points, further k-points of its own for the field's response): 44 s on 4 vCPUs (AMD EPYC 9R45).", "pydefect, finite-size charge corrections, 12 runs: 2 to 3 s each on 4 vCPUs (Intel Xeon), summing to 26 s.", "Its runs, timed or not, include those on the perfect crystal, and any on an element, but not those behind its hull of competing phases."]}}